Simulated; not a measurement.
{"formula": "YNb2Ru2", "space_group": "I4/mmm", "property": "plasma frequency and Fermi velocity", "method": {"name": "r²SCAN", "program": "The DFT code and BoltzTraP2 26.3.1", "known_error": "In our tests on 28 metals, its plasma frequencies missed the measured ones by 13% in the median and were mostly too high, most of all in the magnets Fe and FeSn, at 1.7 and 2.6 times the measured."}, "notes": ["BoltzTraP2 interpolated the bands from 1224 irreducible k-points. The sums over the Fermi surface are at 300 K, without spin–orbit coupling. The plasma frequency is Drude's, unscreened. All electrons are taken to have one mean free path λ, which isn't calculated. Correlations that make electrons heavier are left out."], "values": {"plasma_frequency_eV": 3.56, "rms_fermi_velocity_1e5_m_per_s": 4.01, "resistivity_times_mean_free_path_1e-16_ohm_m2": 16.2, "lowest_plasma_frequency_eV": 3.48, "highest_plasma_frequency_eV": 3.6, "resistivity_times_mean_free_path_along_best_axis_1e-16_ohm_m2": 16.1, "resistivity_times_mean_free_path_along_worst_axis_1e-16_ohm_m2": 16.3}, "structure": {"cell": {"a": 4.373, "c": 10.474}, "sites": [["Y", "2a", 0, 0, 0], ["Nb", "4d", 0, 0.5, 0.25], ["Ru", "4e", 0, 0, 0.3792]], "relaxed_in": "r²SCAN", "starting_structure": "a calculated one from the Alexandria database"}, "ground_state": {"method": "r²SCAN", "program": "dft", "energy_above_hull_meV_per_atom": 56, "magnetic_order": "none"}, "notes_on_the_results": {"notes": ["The plasma frequency is 3.60 eV in the ab plane and 3.48 along c, with a root mean square of 3.56. On their own k-mesh, these sums have 0.61 states per eV and atom at the Fermi level.", "The resistivity times λ is 16.1 × 10⁻¹⁶ Ω m² in the ab plane and 16.3 along c, with a harmonic mean of 16.2."]}, "run_times": {"this_property": ["r²SCAN single point with band energies, 5 runs (5 atoms, 512 k-points): from 12 s (bands at 180 k-points) to 24 s (bands at 320 k-points) on 4 vCPUs (Intel Xeon), summing to 88 s.", "r²SCAN single point with band energies, 2 runs (5 atoms, 512 k-points): 7 s (bands at 1,224 k-points) and 9 s (bands at 444 k-points) on 16 vCPUs (AMD EPYC).", "BoltzTraP2, band interpolation and Boltzmann transport, 4 runs (5 atoms, 5 bands): from 6 s (89 irreducible k-points) to 16 s (1,224 irreducible k-points) on 4 vCPUs (Intel Xeon), summing to 38 s.", "Together these used 13 vCPU-minutes."]}}